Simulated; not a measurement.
{"material": "amorphous Hf₂Si₂O₅N₂", "defect": "W in place of Hf", "method": "These results are calculated by density functional theory, in the hybrid HSE06 unless a key names another functional. The film is modelled by 6 periodic cells, with no surface, which were chosen from 12 for a low energy, a wide gap and few dangling bonds. First the learned potential PET-MAD-S 1.6 quenched them from the melt at about 70 K/ps, with springs to keep hot anions from pairing. r²SCAN then aged each by keeping whichever of over 100 local disturbances lowered it, and r²SCAN+rVV10 relaxed it to zero stress. Plain r²SCAN then relaxed its atoms once more. Each site is a random Hf atom of a cell. The film only relaxes about the defect, and isn't melted or annealed with it, so an impurity that was there during growth may be bonded otherwise. Our plane-wave PAW DFT code relaxed each charge at fixed volume and spin, first in r²SCAN (500 eV) from distorted starts and from the neighbouring charges' structures, and then in HSE06 (450 eV) from the best of those, at Γ. Spin–orbit coupling and zero-point motion are left out. Charged cells have Kumagai and Oba's correction, and vertical levels that of Gake et al., both in our own code, with the film's dielectric constants from perturbation theory in r²SCAN, at Γ in one to three of its cells.", "known_error": "In our tests, mostly on vacancies, H and main-group guests in oxides and nitrides, a site's thermodynamic level in HSE06 moved by 0.05 eV in VASP at the same structures (root mean square), by 0.2 in a cell four times as large, and by 0.2 with 60% more starts, which moved a mean of six sites by 0.1. Most hardly moved, and a few by 1 eV or more. Those starts moved HSE06's vertical levels by 0.4 eV, and formation energies in both HSE06 and r²SCAN by 0.2, apart from two sites in Si₃N₄. Where we compared them, HSE06's gaps of such cells lay from about 1.5 eV under measured ones (SiO₂ and AlN) to about 1 over (Nb₂O₅), so whether a level near an edge is in a real film's gap isn't settled.", "check_against_measurements": "We found no measured level of an identified defect in an amorphous nitride. In HSE06, eleven vertical levels in amorphous oxides were 0.9 eV from measured absorption, photoemission and detrapping energies (root mean square), which misses our bar of 0.6, though an absorption also has the attraction that these leave out. The error in a change was 1.2 eV, against 2.1 for predicting none. HSE06's thermodynamic levels in two silicate glasses failed against redox potentials in melts: under 80% of pairs were in order, and changes were worse than predicting none. A melt compensates each charge and these cells don't, and the errors follow the defect's charge, by about 1 eV for each unit.", "definitions": "A level is the Fermi level at which two relaxed charges are equal in energy, whatever barrier lies between them. A vertical level keeps the atoms of its first charge, and has no attraction between electron and hole. Each method's edges are its own highest filled and lowest empty levels of the same cell with nothing added. They can be tail states, and they and the film's own traps can lie on the miscoordinated atoms that a fast quench leaves. U is the level at which a charge gains an electron less that at which it loses one. It is given only at sites where every carrier is on or beside the defect, and the spin on the W changes in both steps with no bond between anions made or broken, so its mean needn't be the difference of the mean levels. A carrier counts as spread if under about half of it lies in a sphere of 15 atoms' volume. So small a cell can't hold a shallow, hydrogen-like state. A state with no unpaired electron is spin-restricted. Each method has its own state of each charge, which is the lowest that it found, except that one with a spread carrier has to be 0.7 eV lower to count, and one with a carrier trapped elsewhere 0.5 eV. Charges that weren't tried can be lower, as the film itself can trap further carriers. A bond is any contact within 0.45 Å of the covalent radii's sum that no third atom bridges at over 80°. Formation energies have the Fermi level at the method's own valence edge, and exchange atoms with bcc W and hcp Hf. They leave out what the glass itself gained, where undoing the defect shows a gain. If the W held all the change, its formal valence would be the charge plus 4. An atom's spin or share is that in its Voronoi cell.", "charges_tried": ["+2", "+1", "0", "−1"], "site": "6 of 6", "place_angstrom": [5.88, 6.02, 4.32], "bonds_of_the_Hf_that_was_there_in_r2scan": "O at 1.97, N at 2.01, N at 2.15, O at 2.22, O at 2.25, N at 2.48 Å", "the_host_cells_atoms_by_number_of_bonds_in_r2scan": {"Hf": {"5": 5, "6": 11, "7": 4}, "N": {"3": 12, "4": 8}, "O": {"2": 18, "3": 31, "4": 1}, "Si": {"4": 18, "5": 2}}, "structure_before_relaxing_made_from_the_r2scan_host": {"lattice_angstrom": [[11.024, -0.077, -0.093], [-0.079, 11.324, 0.432], [-0.09, 0.417, 10.899]], "positions_angstrom": {"Hf1": [6.09, 1.53, 8.98], "Hf2": [8.43, 10.49, 3.09], "Hf3": [1.58, 3.59, 2.9], "Hf4": [5.06, 10.51, 1.46], "Hf5": [4.3, 9.34, 9.01], "Hf6": [10.62, 0.95, 1.78], "Hf7": [9.83, 2.17, 5.11], "Hf8": [8.04, 10.81, 10.85], "Hf9": [10.64, 4.67, 10.72], "Hf10": [9.04, 4.27, 2.69], "Hf11": [8.97, 3.08, 8.25], "Hf12": [4.2, 6.08, 1.06], "Hf13": [1.22, 7.35, 8.74], "Hf14": [5.39, 2.86, 1.69], "Hf15": [4.66, 0.62, 5.71], "Hf16": [7.58, 7.58, 1.77], "Hf17": [6.83, 9.03, 6.54], "Hf18": [0.62, 0.16, 7.28], "Hf19": [3.32, 4.26, 9.53], "N20": [4.47, 4.18, 0.36], "N21": [9.35, 8.42, 0.52], "N22": [6.38, 4.64, 5.89], "N23": [2.34, 3.89, 4.8], "N24": [6.11, 8.58, 8.34], "N25": [2.77, 8.55, 7.94], "N26": [10.35, 4.59, 8.78], "N27": [3.22, 1.87, 6.71], "N28": [10.28, 10.21, 2.36], "N29": [0.1, 7.03, 10.56], "N30": [4.55, 11.36, 8.29], "N31": [3.53, 11.46, 4.35], "N32": [8.59, 0.63, 0.89], "N33": [2.95, 11.33, 1.57], "N34": [6.99, 7.4, 5.27], "N35": [7.08, 9.57, 1.71], "N36": [0.62, 6.29, 7.1], "N37": [1.99, 0.59, 9.16], "N38": [8.11, 6.02, 3.23], "N39": [8.09, 1.12, 8.86], "O40": [8.86, 3.36, 10.31], "O41": [8.59, 8.53, 3.56], "O42": [5.82, 3.94, 3.45], "O43": [9.76, 11.42, 6.86], "O44": [5.31, 10.02, 5.45], "O45": [4.89, 7.45, 10.23], "O46": [0.99, 9.53, 0.45], "O47": [0.25, 1.16, 10.98], "O48": [2.34, 5.95, 9.48], "O49": [0.98, 5.07, 1.56], "O50": [7.14, -0.26, 6.49], "O51": [7.63, 3.17, 1.69], "O52": [4.08, 6.22, 5.09], "O53": [8.42, 1.95, 6.56], "O54": [4.57, 9.25, 2.95], "O55": [1.57, 3.82, 7.44], "O56": [10.68, 3.61, 3.78], "O57": [8.69, 10.21, 8.87], "O58": [9.91, 6.76, 5.06], "O59": [10.83, 1.75, 8.39], "O60": [9.41, 0.84, 3.57], "O61": [9.27, 7.57, 8.9], "O62": [6.63, 5.94, 8.47], "O63": [1.45, 6.4, 4.51], "O64": [0.75, 8.58, 5.9], "O65": [3.11, 8.83, 5.13], "O66": [4.48, 4.62, 7.97], "O67": [5.93, 1.95, 5.16], "O68": [1.47, 3.31, 10.19], "O69": [11.08, 9.4, 8.26], "O70": [7.42, 7.37, 10.6], "O71": [0.76, 1.85, 5.85], "O72": [6.83, 3.38, 8.17], "O73": [10.47, 2.99, 1.45], "O74": [3.44, 2.48, 2.37], "O75": [6.36, 2.54, 10.73], "O76": [8.83, 8.86, 6.69], "O77": [1.34, 1.47, 2.88], "O78": [6.04, 11.15, 10.55], "O79": [9.16, 5.91, 11.56], "O80": [8.17, 3.26, 4.29], "O81": [3.55, 10.05, 10.79], "O82": [10.08, 3.82, 6.45], "O83": [5.72, 6.71, 2.21], "O84": [4.07, 2.23, 9.29], "O85": [0.35, 7.68, 2.18], "O86": [5.6, 0.86, 1.91], "O87": [3.16, 5.25, 2.84], "O88": [2.58, 7.16, 0.89], "O89": [2.0, 10.73, 6.64], "Si90": [8.4, 0.37, 7.3], "Si91": [9.38, 7.33, 10.55], "Si92": [3.4, 1.16, 8.24], "Si93": [4.08, 9.84, 4.34], "Si94": [0.16, 4.71, 7.44], "Si95": [0.42, 7.02, 5.6], "Si96": [2.19, 9.13, 6.43], "Si97": [6.04, 4.7, 7.55], "Si98": [2.03, 2.91, 6.14], "Si99": [2.28, 10.51, 0.27], "Si100": [2.82, 5.51, 4.44], "Si101": [0.88, 1.87, 9.71], "Si102": [1.08, 6.67, 1.13], "Si103": [9.5, 8.98, 8.13], "Si104": [6.31, 7.25, 9.37], "Si105": [10.78, 8.97, 1.37], "Si106": [2.92, 0.9, 2.57], "Si107": [7.98, 2.14, 0.44], "Si108": [8.48, 7.16, 4.46], "Si109": [6.6, 3.36, 4.82], "W110": [5.88, 6.02, 4.32]}}, "gap_in_hse06_ev": 4.27, "gap_in_r2scan_ev": 3.34, "levels": [{"charges": "+2/+1", "above_valence_edge_in_hse06_ev": 1.99, "below_conduction_edge_in_hse06_ev": 2.28, "above_valence_edge_in_r2scan_ev": 1.54}, {"charges": "+1/0", "above_valence_edge_in_hse06_ev": 2.98, "below_conduction_edge_in_hse06_ev": 1.29, "above_valence_edge_in_r2scan_ev": 2.43}, {"charges": "0/−1", "above_valence_edge_in_hse06_ev": 3.73, "below_conduction_edge_in_hse06_ev": 0.54, "above_valence_edge_in_r2scan_ev": 3.09}], "vertical_levels": [{"from_charge": "+2", "to_charge": "+1", "above_valence_edge_in_hse06_ev": 3.09, "below_conduction_edge_in_hse06_ev": 1.18}, {"from_charge": "+1", "to_charge": "+2", "above_valence_edge_in_hse06_ev": 0.96, "below_conduction_edge_in_hse06_ev": 3.31}, {"from_charge": "+1", "to_charge": "0", "above_valence_edge_in_hse06_ev": 3.87, "below_conduction_edge_in_hse06_ev": 0.4}, {"from_charge": "0", "to_charge": "+1", "above_valence_edge_in_hse06_ev": 2.06, "below_conduction_edge_in_hse06_ev": 2.22}, {"from_charge": "−1", "to_charge": "0", "above_valence_edge_in_hse06_ev": 2.82, "below_conduction_edge_in_hse06_ev": 1.45}], "u_by_charge_in_hse06_ev": {"+1": 0.99, "0": 0.75}, "states_in_hse06": [{"charge": "+2", "unpaired_electrons": 0, "lowest_of_the_charges_tried_at_fermi_levels": "below 1.99 eV", "formation_energy_in_r2scan_ev": 1.72, "correction_included_in_hse06_ev": 0.37, "bonds_of_the_added_W": "O at 1.85, O at 1.86, N at 1.92, N at 1.93, N at 2.16, O at 2.51 Å", "unpaired_electrons_tried_in_either_method": [0], "starts": {"HSE06": 1, "r²SCAN": 7}, "largest_force_ev_per_angstrom": 0.013, "relaxed_positions_of_atoms_that_moved_over_0.15_angstrom": {"N22": [6.49, 4.55, 5.94], "N34": [6.97, 7.18, 5.3], "N38": [7.99, 5.96, 3.33], "O41": [8.44, 8.53, 3.64], "O42": [5.81, 4.28, 3.26], "O43": [9.66, 11.65, 6.94], "O52": [4.38, 6.09, 4.86], "O53": [8.16, 2.23, 6.36], "O58": [10.01, 6.76, 4.89], "O63": [1.67, 6.48, 4.62], "Si90": [8.36, 0.14, 7.41], "Si109": [7.08, 3.0, 5.39], "W110": [6.14, 5.69, 4.42]}}, {"charge": "+1", "unpaired_electrons": 1, "carriers": "on or beside the defect", "lowest_of_the_charges_tried_at_fermi_levels": "above 1.99 eV and below 2.98 eV", "formation_energy_in_r2scan_ev": 3.26, "correction_included_in_hse06_ev": 0.07, "bonds_of_the_added_W": "N at 1.82, O at 1.91, N at 2.05, O at 2.15, N at 2.23, O at 2.23 Å", "atoms_with_most_spin": [{"atom": "W110", "spin": 0.73}], "unpaired_electrons_tried_in_either_method": [1], "starts": {"HSE06": 1, "r²SCAN": 10}, "largest_force_ev_per_angstrom": 0.026, "relaxed_positions_of_atoms_that_moved_over_0.15_angstrom": {"O52": [4.3, 6.1, 4.89], "O58": [10.04, 6.79, 4.93], "O63": [1.64, 6.43, 4.59], "O65": [3.25, 8.81, 5.22], "W110": [6.13, 6.02, 4.35]}}, {"charge": "0", "unpaired_electrons": 2, "carriers": "on or beside the defect", "lowest_of_the_charges_tried_at_fermi_levels": "above 2.98 eV and below 3.73 eV", "formation_energy_in_r2scan_ev": 5.69, "bonds_of_the_added_W": "N at 1.93, O at 1.97, N at 2.06, O at 2.21, N at 2.24, O at 2.29 Å", "atoms_with_most_spin": [{"atom": "W110", "spin": 1.44}, {"atom": "O52", "spin": 0.11, "from_the_added_atom_angstrom": 2.0, "bonds": "Si at 1.58, W at 1.97 Å"}], "other_minima": [{"uncorrected_energy_over_this_in_hse06_ev": 0.48, "unpaired_electrons": 0}], "unpaired_electrons_tried_in_either_method": [0, 2], "starts": {"HSE06": 2, "r²SCAN": 14}, "largest_force_ev_per_angstrom": 0.047, "relaxed_positions_of_atoms_that_moved_over_0.15_angstrom": {"N34": [7.12, 7.3, 5.34], "O52": [4.28, 6.13, 4.88], "O58": [10.06, 6.81, 4.92], "O63": [1.62, 6.4, 4.57], "W110": [6.16, 5.98, 4.32]}}, {"charge": "−1", "unpaired_electrons": 3, "carriers": "on or beside the defect", "lowest_of_the_charges_tried_at_fermi_levels": "above 3.73 eV", "formation_energy_in_r2scan_ev": 8.78, "correction_included_in_hse06_ev": 0.23, "bonds_of_the_added_W": "N at 2.04, O at 2.05, N at 2.14, O at 2.24, N at 2.26, O at 2.30 Å", "atoms_with_most_spin": [{"atom": "W110", "spin": 2.09}, {"atom": "N34", "spin": 0.13, "from_the_added_atom_angstrom": 2.0, "bonds": "Si at 1.69, Hf at 2.03, W at 2.04 Å"}, {"atom": "O52", "spin": 0.13, "from_the_added_atom_angstrom": 2.0, "bonds": "Si at 1.57, W at 2.05 Å"}], "other_minima": [{"uncorrected_energy_over_this_in_hse06_ev": -0.1, "unpaired_electrons": 3, "carriers": "some trapped elsewhere in the film"}, {"uncorrected_energy_over_this_in_hse06_ev": 0.43, "unpaired_electrons": 1}], "unpaired_electrons_tried_in_either_method": [1, 3], "starts": {"HSE06": 3, "r²SCAN": 14}, "largest_force_ev_per_angstrom": 0.029, "relaxed_positions_of_atoms_that_moved_over_0.15_angstrom": {"O52": [4.24, 6.1, 5.02], "W110": [6.11, 5.97, 4.22]}}]}